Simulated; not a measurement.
{"formula": "MnAu4Zn", "space_group": "C2/m", "property": "Mössbauer parameters", "of": {"nucleus": "197Au"}, "method": {"name": "r²SCAN", "program": "dft", "known_error": "Those of linear gold(I) were 11 to 38% too small, and those of square-planar gold(III) up to 1.9 mm/s off, most of all where the measured one is near zero. These runs use the DFT code's usual PAW data, as the ground state did."}, "notes": ["The hyperfine field rests on the calculated magnetic order, leaves out its orbital and dipolar parts, which can be as large, and isn't given as a value. It has hardly been tested at this nucleus, and may be several times off.", "Spin–orbit coupling is left out, which can move the gradients at and beside Au. In our tests it moved some heavy elements' by next to nothing, and Bi's in Bi₂Se₃ by over half.", "The gradients are those of the magnetic state, whose order, uneven filling of the orbitals or slight distortion can give a site a gradient or an asymmetry that the structure's symmetry forbids.", "A range runs over a site's atoms, which the magnetic state makes differ.", "The remaining notes are on the crystal's structure and ground state.", "r²SCAN can give a metal moments that are too large, or that the real one lacks, and can choose the wrong order."], "caution": "The crystal's structure or ground state is in some doubt; see the notes after the results.", "structure": {"cell": {"a": 4.687, "b": 9.095, "c": 4.679, "beta": 95.37}, "sites": [["Mn", "2a", 0, 0, 0], ["Au", "4g", 0, 0.3425, 0], ["Au", "4h", 0, 0.1571, 0.5], ["Zn", "2d", 0, 0.5, 0.5]], "relaxed_in": "r²SCAN", "starting_structure": "a calculated one from the Alexandria database"}, "values": {"sites": {"Au1": {"isomer_shift_mm_per_s": null, "quadrupole_splitting_mm_per_s": {"from": -1.31, "to": -1.15}, "Vzz_1e21_V_per_m2": {"from": -12.2, "to": -10.5}, "asymmetry": {"from": 0.26, "to": 0.48}, "Vzz_axis": "towards a neighbouring Au", "contact_hyperfine_field_T": null}, "Au2": {"isomer_shift_mm_per_s": null, "quadrupole_splitting_mm_per_s": {"from": -0.84, "to": -0.76}, "Vzz_1e21_V_per_m2": {"from": -7.59, "to": -6.65}, "asymmetry": {"from": 0.55, "to": 0.67}, "Vzz_axis": "along b (towards a neighbouring Au)", "contact_hyperfine_field_T": null}}}, "ground_state": {"method": "r²SCAN", "program": "dft", "energy_above_hull_meV_per_atom": 21, "magnetic_order": "antiferromagnetic"}, "notes_on_the_results": {"notes": ["The parameters are for atoms at rest. Velocities are for the γ ray of 77.3 keV. The splitting has the sign of eQVzz, for the ground level's tabulated quadrupole moment Q of +547 mb (Stone, IAEA, INDC(NDS)-0833, 2021). A site's number counts its element's sites in the structure's order.", "At Au1 the isomer shift comes out as +1.50 to +1.64 mm/s.", "At Au1 the calculation gives a contact hyperfine field of size 5.7 to 87.0 T.", "At Au2 the isomer shift comes out as +1.44 to +1.51 mm/s.", "At Au2 the calculation gives a contact hyperfine field of size 13.4 to 70.2 T.", "By Löwdin's projections in the DFT code, Au1's d orbitals hold 9.76 electrons, and dxy + dx²−y² − (dxz + dyz)/2 − dz² is +0.01, with z along the axis of Vzz; Au2's d orbitals hold 9.76 electrons, and dxy + dx²−y² − (dxz + dyz)/2 − dz² is +0.01, with z along the axis of Vzz. These counts move charge from anions to cations, so they compare only between sites with like neighbours, and to about 0.03 electron. A positive imbalance makes Vzz more positive, but uneven p orbitals, which aren't counted, often outweigh it.", "The isomer shift is against a source in Pt, from the density at the nucleus by a straight line that is fitted to the measured shifts of 12 sites. It misses those by nearly a fifth of their range, so the shift isn't given as a value.", "The remaining notes are on the crystal's structure and ground state.", "A non-collinear magnetic order, of which none was calculated, is likely to be lower.", "In its magnetic order, a distortion shifts atoms by up to 0.03 Å, which is averaged out in the structure that is given."]}, "run_times": {"this_property": ["r²SCAN single point with electric field gradients (24 atoms, 528 k-points, spin-polarised): 3.2 min on 60 vCPUs (Intel Xeon).", "r²SCAN single point with electric field gradients on a coarser k-mesh as a check (24 atoms, 240 k-points, spin-polarised): 4.2 min on 16 vCPUs (Intel Xeon).", "r²SCAN single point (24 atoms, 288 k-points, spin-polarised): 4.0 min on 16 vCPUs (AMD EPYC).", "Together these used 5.4 vCPU-hours."]}}